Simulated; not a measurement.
{"film": "amorphous Ga₂O₃", "defect": "one added H", "method": "Plane-wave PAW DFT in VASP 6.6.1, with the potentials In_d, Ga_d_GW, Zn, O and H, at 450 eV, in a periodic amorphous cell of about 72 metal atoms, made self-consistent at the one k-point (¼, ¼, ¼). Each run begins with a rough one in PBEsol, which in a charged cell gives a BRMIX warning, as it starts from neutral atoms. Every run is a single point at a structure that r²SCAN relaxed in our DFT code, in a cell that a learned potential had quenched. A defect's structure is a minimum from a search about one site. It needn't be the lowest there, nor its charge the stable one. The cell has one defect for about 100 O, and a uniform background cancels any charge. Its O are matched to the perfect film's by the least movement, which also names any vacant site, and a distance from the defect is from the nearest of that site and its H. r²SCAN and LAK are meta-GGAs, and HSE06 is a screened hybrid. A quadrupole coupling, as NMR sees it, is C_Q = eQV_zz/h, where V_zz is the largest principal value in size of the electric field gradient at the nucleus, with the atoms at rest and no spin. η is that tensor's asymmetry, from 0 to 1, and near 1 the sign of C_Q means little. Q is 2.85783 for ²H, −25.58 for ¹⁷O, 772 for ¹¹⁵In, 107 for ⁷¹Ga and 122 for ⁶⁷Zn, in mb (Pyykkö, Mol. Phys. 116, 1328, 2018), the last good to 8%. The cores are frozen, so their polarisation is left out. The atoms described are any H, any hydroxyl's O, the nearest metal to any H on metal and, where electrons are trapped, the nearby metal or pair of metals whose spheres gain most s electrons in r²SCAN. Beside an H, those must also match the metals that hold the electrons in our DFT code. If that leaves no O or no metal, the most changed one is added, which is that within 4 Å whose 1s level the defect moves most, up or down. In, Ga and Zn count as bonded to O within 2.65, 2.35 and 2.5 Å, and to H within 2.45, 2.2 and 2.25, and H to O within 1.3.", "film's_making": "The film is modelled by 8 cubic, periodic and stoichiometric cells of 180 atoms, with no surface and no hydrogen of their own. A learned potential cooled each from a melt, at 10 K/ps from 1,900 to 700 K, at no pressure. r²SCAN relaxed the cells to zero pressure, though a cube keeps a shear stress of about 1 GPa, and aged them: it put a vacancy (neutral, and +2) or a proton at each O, or a hydride beside each metal atom, relaxed, undid that and relaxed again, and kept any form that was over 0.04 eV lower with no O–O or metal–metal bond. A wider search can still find lower ones. A sputtered or ALD film isn't made so, and its structure may differ.", "known_errors": "Against PySCF's r²SCAN with all electrons in 11 small molecules, the gradients at In, Ga and Zn were on average 10 to 12% too small with the usual potentials, and 2 to 4% with semicore ones, which free the next s and p shells. With either they were about 4% too small at O, and 3% too large at H. In four cells of amorphous InGaZnO₄, semicore potentials raised In's by 10%, Ga's by 9% and Zn's by 4%. No value here is corrected for that. In five defects' cells with the usual potentials, a cutoff of 600 eV or four k-points moved an element's in r²SCAN by under 1% on average. No larger cell was tried, and no second code has repeated a film.", "lab_check": "Against seven measured couplings of Zn, Ga and O in crystalline oxides and hydroxides, r²SCAN's median miss was 20%, which misses our bar of 15%, LAK's 20% and HSE06's 18%. r²SCAN's were 20 to 26% too small at three Ga, 43% at the one Zn, and up to 17% too large at three O. With semicore potentials, which we tried afterwards, its median miss was 18%. We found none at In or H, or in a film.", "series": "Quadrupole couplings: added H atoms in amorphous Ga₂O₃", "cell": {"name": "cell 6, site 144", "atoms_with_no_defect": "Ga72 O108", "side_Å": 12.91, "film's_density_g/cm³": 5.26}, "charge": "−1", "hydrogen_is": "H on metal", "atoms_within_4_Å_of_the_defect_or_described_below,_by_their_numbers_in_this_cell,_xyz_in_Å": "H 180: 0.00 0.00 0.00; Ga 8: -1.06 1.12 -0.43; Ga 47: -0.69 -1.37 -1.35; O 79: -1.89 -1.76 0.07; O 113: -1.91 0.24 -1.81; O 177: 0.67 -0.73 -2.59; O 164: 2.23 -1.02 1.32; O 167: -0.20 2.58 -1.13; O 128: -2.19 1.58 0.93; O 72: 0.54 -2.76 -0.70; O 144: 2.55 1.34 -0.61; Ga 43: 2.81 0.66 1.08; O 143: 1.71 1.77 2.15; Ga 20: -2.39 -1.95 1.76; Ga 17: 1.70 3.06 -0.72; O 145: -0.65 0.64 3.46; Ga 57: 2.50 -0.66 -2.59; Ga 22: 2.35 -2.81 -0.30; O 163: 3.29 -1.37 -1.10; Ga 31: -1.98 1.78 2.83; O 105: -1.77 -2.73 -2.18; Ga 64: 1.14 0.92 3.70", "about_this_form": ["This form came from a search for H on metal, which usually isn't the lowest at this charge: in r²SCAN a hydroxyl beside a metal–metal bond is often lower."], "nuclei": [{"nucleus": "²H of atom 180", "is": "an H on metal", "neighbours_(and_how_many_O_each_metal_has)": "Ga at 1.60 Å (3 O), Ga at 2.05 Å (5 O); nearest O at 2.58 and 2.64 Å", "C_Q_MHz": {"r²SCAN": 0.057, "LAK": 0.059, "HSE06": 0.057}, "η": {"r²SCAN": 0.43, "LAK": 0.43, "HSE06": 0.46}}, {"nucleus": "¹⁷O of atom 79", "is": "the most changed O within 4 Å", "neighbours_(and_how_many_O_each_metal_has)": "Ga at 1.77 Å (4 O), Ga at 1.90 Å (5 O), Ga at 1.97 Å (6 O)", "from_the_defect_Å": 2.58, "in_the_perfect_film": "Ga at 1.86 Å (4 O), Ga at 1.89 Å (5 O), Ga at 1.96 Å (4 O)", "moved_from_there_Å": 1.37, "in_the_perfect_film_in_r²SCAN": {"C_Q_MHz": 5.96, "η": 0.82}, "C_Q_MHz": {"r²SCAN": 5.05, "LAK": 4.73, "HSE06": 5.24}, "η": {"r²SCAN": 0.68, "LAK": 0.68, "HSE06": 0.68}}, {"nucleus": "⁷¹Ga of atom 8", "is": "the nearest metal to an H on metal", "neighbours": "O at 1.83, 1.83 and 1.85 Å; H at 1.60 Å; nearest metal Ga at 2.69 Å", "from_the_defect_Å": 1.6, "in_the_perfect_film": "O at 1.78, 1.81, 1.84 and 1.96 Å; nearest metal Ga at 2.77 Å", "moved_from_there_Å": 0.34, "in_the_perfect_film_in_r²SCAN": {"C_Q_MHz": 33.8, "η": 0.57}, "C_Q_MHz": {"r²SCAN": 6.7, "LAK": 6.8, "HSE06": 6.9}, "η": {"r²SCAN": 0.82, "LAK": 0.81, "HSE06": 0.85}}], "other_atoms_within_4_Å": {"columns": "the atom (and its neighbours), its distance from the defect in Å, C_Q in MHz in the perfect film in r²SCAN, the same here in r²SCAN, LAK and HSE06, and η here in r²SCAN", "rows": ["Ga 47 (5 O and 1 H, was 5 O) 2.05 9.1 -12.4 -12.6 -12.7 0.68", "O 113 (Ga3) 2.64 5.63 6.13 5.82 6.25 0.53", "O 177 (Ga3) 2.77 6.40 6.35 5.97 6.55 0.55", "O 164 (Ga2) 2.78 -4.63 -4.70 -4.42 -4.90 0.90", "O 167 (Ga3) 2.82 5.88 4.85 4.52 5.01 0.19", "O 128 (Ga3) 2.86 5.63 5.50 5.07 5.73 0.08", "O 72 (Ga3) 2.90 5.61 5.96 5.54 6.18 0.22", "O 144 (Ga3) 2.95 4.46 4.96 4.71 5.10 0.48", "Ga 43 (4 O) 3.08 -19.8 -20.7 -20.7 -21.5 0.84", "O 143 (Ga3) 3.27 5.95 5.95 5.50 6.18 0.26", "Ga 20 (4 O) 3.55 13.4 -22.4 -22.4 -23.5 0.94", "Ga 17 (5 O) 3.57 7.5 9.2 9.2 9.6 0.45", "O 145 (Ga3) 3.58 4.91 4.97 4.52 5.20 0.71", "Ga 57 (4 O) 3.66 16.9 16.2 16.3 16.7 0.17", "Ga 22 (4 O) 3.68 -18.9 -17.7 -17.8 -18.1 0.36", "O 163 (Ga3) 3.73 6.76 6.25 5.98 6.37 0.24", "Ga 31 (5 O) 3.89 -26.9 -29.3 -29.7 -30.6 0.29", "O 105 (Ga3) 3.92 5.39 3.83 3.57 4.00 0.47", "Ga 64 (4 O) 3.98 -11.7 -11.6 -11.6 -12.1 0.32"]}, "run_times": ["r²SCAN ground state, with core levels and field gradients, in VASP, 2 runs (180 to 181 atoms): 644 to 647 s each on 16 vCPUs (AMD EPYC).", "LAK ground state, with core levels and field gradients, in VASP (181 atoms): 985 s on 16 vCPUs (Intel Xeon).", "HSE06 ground state, with core levels and field gradients, in VASP (181 atoms): 3,393 s on 16 vCPUs (Intel Xeon)."]}